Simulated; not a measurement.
{"material": "amorphous Zn₇₆Ge₁₅Si₉ oxide", "family": "amorphous oxide semiconductors", "design": {"base": "Zn", "second": "Si", "second_percent": 9, "third": "Ge", "third_percent": 15, "fourth": null, "fourth_percent": 0}, "nominal_atomic_percent": {"Ge": 6.7, "O": 55.36, "Si": 4.02, "Zn": 33.93}, "method": "One cell of this glass, which learned potentials quenched from the melt and DFT then relaxed. One cell's values scatter about the glass's. Springs kept the hot anions from pairing. So fast a quench leaves more disorder than a real glass has, and the composition may really crystallise or unmix. VASP then calculated the cells in r²SCAN+rVV10 at one k-point, without spin. A cell counts as relaxed if no force is over 0.15 eV/Å. A learned potential proposes how the ions follow a strain or a field, and directions in which it slides are pinned. That can leave one cell's modulus a fifth too high. The moduli are Voigt's averages, an upper bound. Neighbours are counted within 1.32 times the cation's usual distance to its three nearest anions, and their means are over the cations. The mean bond length averages each kind of bond's median. The formation energy is from the elements' crystals and molecules, whose runs had their own cutoff and k-meshes, with no correction. The electrons' responses are plain r²SCAN's. ε∞ is from our DFT code, by perturbation theory on a 3×3×3 mesh, with the cells as VASP had relaxed them. The ions' part of κ is VASP's, with Born charges from a finite field at one k-point. The spectrum is VASP's, of independent electrons on a 3×3×3 mesh, with the empty bands raised by HSE06's shift. Tauc's line is fitted where α is 30,000 to 200,000 per cm, and no gap is given where it ends well below the cells' lowest transitions. The index is at 633 nm, from our DFT code's ε∞, with that spectrum's dispersion.", "check_against_measurements": {"summary": "Against measurements on dense films and bulk glasses of oxides and oxynitrides, this method's mean error, and its root-mean-square error in a change, were: density 1% low and 5% (45 cases); Young's modulus 18% low and 21% (29 cases); index 1% high and 3% (34 cases); dielectric constant κ 3% low and 37% (76 cases); Tauc gap 13% low and 23% (31 cases, and 1 with no value). Over amorphous materials of all sorts, they were 1% high and 2% for 50 bond lengths, and 1% high and 13% for 53 coordination numbers. No formation energy or thermal conductivity was compared. Those cases had ε∞ from VASP's finite field at one k-point, so the index and κ with our DFT code's ε∞ haven't been compared with measurements.", "properties": {"density": {"bar": "met", "least_change_taken_as_resolved": "12%"}, "Young's modulus": {"bar": "missed, with an error in a change of 21% (23% among films), against a bar of 11% and 64% for predicting no change", "least_change_taken_as_resolved": "26%"}, "refractive index": {"bar": "missed, with an error in a change of 4.1% among films, against a bar of 3.5% and 19% for predicting no change", "least_change_taken_as_resolved": "7%"}, "dielectric constant κ": {"bar": "missed, with an error in a change of 37% (45% among films), against a bar of 15% and 90% for predicting no change", "least_change_taken_as_resolved": "57%"}, "mean bond length": {"bar": "missed, with an error in a change of 2.7% among films, against a bar of 2% and 22% for predicting no change", "least_change_taken_as_resolved": "4%"}, "mean coordination number": {"bar": "missed, with an error in a change of 13% (15% among films), against a bar of 10% and 69% for predicting no change", "least_change_taken_as_resolved": "17%"}}}, "atoms_in_the_cell": {"Ge": 7, "O": 56, "Si": 4, "Zn": 34}, "density_g_per_cm3": 5.124, "youngs_modulus_gpa": 91.351, "mean_coordination": 4.178, "mean_bond_length_angstrom": 1.919, "formation_energy_ev_per_atom": -1.787, "static_dielectric_constant": 12.677, "refractive_index": 1.969, "bulk_modulus_gpa": 79.083, "shear_modulus_gpa": 34.934, "electronic_dielectric_constant": 3.726, "hse06_gap_between_levels_at_gamma_ev": 2.585, "failures": [], "structure_from_the_learned_potential": {"cubic_cell_side_angstrom": 10.713, "positions_angstrom": {"Ge": [[2.733, 2.291, 7.084], [5.105, 4.279, 9.791], [3.706, 6.129, 6.202], [4.514, 1.532, 4.359], [9.085, 6.551, 4.313], [5.232, 7.422, 1.946], [7.969, 4.831, 9.354]], "O": [[1.122, 9.199, 6.816], [7.356, 4.201, 2.523], [2.597, 8.453, 9.62], [6.116, 0.814, 4.268], [9.132, 1.94, 3.505], [0.703, 3.435, 9.611], [0.577, 10.308, 3.836], [4.571, 7.281, 0.349], [4.223, 10.459, 10.4], [4.518, 6.297, 3.116], [5.048, 9.124, 2.504], [9.652, 7.917, 5.237], [4.82, 3.025, 3.486], [8.352, 3.205, 9.867], [9.613, 0.748, 8.804], [3.322, 0.247, 4.206], [4.36, 7.739, 5.648], [4.202, 9.709, 7.379], [4.24, 2.055, 6.08], [2.285, 3.953, 6.804], [9.469, 6.753, 2.614], [2.57, 5.751, 4.896], [6.443, 9.327, 5.86], [2.242, 2.557, 1.321], [1.34, 2.885, 3.775], [1.439, 1.219, 6.641], [0.18, 6.328, 8.141], [8.904, 0.398, 5.906], [5.973, 3.494, 8.475], [7.169, 3.345, 5.514], [6.657, 0.476, 8.578], [3.098, 6.553, 7.737], [7.413, 6.253, 4.814], [3.443, 1.982, 8.648], [2.332, 5.012, 2.428], [6.411, 5.554, 10.002], [5.177, 5.176, 6.006], [3.45, 4.725, 9.852], [1.547, 0.079, 9.805], [10.337, 3.359, 6.765], [10.103, 8.64, 0.731], [7.129, 9.047, 10.602], [8.095, 5.359, 7.697], [9.59, 8.744, 8.54], [5.966, 7.691, 7.813], [2.178, 7.607, 3.003], [6.936, 7.183, 1.965], [9.835, 4.962, 4.675], [9.008, 5.765, 10.478], [2.202, 9.702, 1.268], [0.01, 3.999, 1.842], [6.83, 1.1, 1.095], [10.141, 1.143, 1.153], [5.336, 2.991, 0.207], [8.179, 9.766, 3.07], [1.061, 6.487, 0.225]], "Si": [[1.546, 3.59, 2.303], [2.884, 6.194, 3.349], [2.719, 9.836, 10.448], [5.221, 8.657, 6.696]], "Zn": [[2.527, 2.831, 10.197], [8.443, 0.772, 2.051], [5.617, 3.358, 6.66], [2.612, 8.427, 7.7], [8.343, 8.536, 1.523], [8.732, 4.194, 6.254], [4.68, 0.432, 8.622], [8.044, 5.684, 1.488], [10.083, 2.103, 10.137], [0.881, 3.954, 5.312], [6.417, 9.633, 3.906], [7.797, 1.67, 4.819], [6.822, 1.968, 9.898], [9.565, 9.761, 4.503], [8.311, 9.965, 9.351], [7.401, 10.644, 6.935], [0.279, 1.321, 3.094], [0.364, 10.284, 0.763], [0.57, 7.474, 1.836], [0.741, 4.562, 8.004], [5.783, 10.218, 0.803], [6.048, 7.616, 9.777], [10.429, 7.728, 6.982], [2.978, 9.485, 2.977], [6.776, 6.34, 6.659], [10.123, 1.499, 7.049], [10.34, 7.363, 9.767], [0.121, 4.84, 0.105], [9.234, 3.791, 3.06], [2.827, 6.564, 10.115], [1.689, 10.443, 5.402], [6.035, 2.752, 1.964], [0.358, 10.114, 8.425], [6.263, 4.658, 4.152]]}}, "structure_relaxed_by_dft": {"cubic_cell_side_angstrom": 10.661, "positions_angstrom": {"Ge": [[2.784, 2.333, 7.077], [5.079, 4.279, 9.811], [3.624, 5.962, 6.234], [4.532, 1.532, 4.356], [8.999, 6.531, 4.227], [5.15, 7.417, 1.963], [7.859, 4.762, 9.256]], "O": [[1.081, 9.172, 6.752], [7.322, 4.167, 2.499], [2.539, 8.433, 9.537], [6.131, 0.808, 4.257], [9.143, 1.923, 3.513], [0.745, 3.407, 9.557], [0.704, 10.239, 3.796], [4.491, 7.259, 0.359], [4.203, 10.413, 10.337], [4.455, 6.29, 3.144], [4.989, 9.118, 2.512], [9.586, 7.888, 5.151], [4.811, 3.033, 3.476], [8.335, 3.163, 9.824], [9.562, 0.754, 8.764], [3.326, 0.264, 4.223], [4.269, 7.609, 5.664], [4.133, 9.661, 7.294], [4.288, 2.043, 6.085], [2.375, 4.014, 6.787], [9.382, 6.716, 2.524], [2.468, 5.708, 4.885], [6.394, 9.214, 5.819], [2.27, 2.485, 1.354], [1.381, 2.879, 3.788], [1.471, 1.27, 6.667], [0.231, 6.347, 8.053], [8.933, 0.362, 5.892], [6.093, 3.667, 8.476], [7.195, 3.327, 5.508], [6.638, 0.49, 8.489], [3.082, 6.484, 7.775], [7.343, 6.212, 4.77], [3.538, 2.029, 8.625], [2.337, 4.99, 2.392], [6.386, 5.544, 10.091], [5.134, 5.078, 5.994], [3.418, 4.685, 9.844], [1.547, 0.135, 9.714], [10.35, 3.4, 6.725], [10.013, 8.6, 0.657], [7.066, 9.014, 10.567], [8.086, 5.411, 7.644], [9.475, 8.703, 8.441], [5.895, 7.64, 7.799], [2.083, 7.573, 3.005], [6.856, 7.147, 1.998], [9.807, 4.975, 4.617], [8.951, 5.71, 10.371], [2.156, 9.639, 1.228], [0.034, 3.946, 1.827], [6.816, 1.072, 1.11], [10.118, 1.146, 1.16], [5.307, 2.913, 0.186], [8.174, 9.704, 3.061], [1.027, 6.444, 0.186]], "Si": [[1.572, 3.558, 2.301], [2.824, 6.178, 3.347], [2.694, 9.806, 10.37], [5.145, 8.573, 6.653]], "Zn": [[2.542, 2.76, 10.176], [8.429, 0.765, 2.064], [5.692, 3.288, 6.694], [2.541, 8.334, 7.621], [8.283, 8.466, 1.513], [8.741, 4.244, 6.212], [4.676, 0.391, 8.549], [7.894, 5.644, 1.379], [10.064, 2.105, 10.099], [0.926, 4.042, 5.265], [6.394, 9.563, 3.877], [7.814, 1.645, 4.83], [6.837, 1.9, 9.879], [9.598, 9.723, 4.448], [8.26, 9.922, 9.336], [7.426, 10.476, 6.89], [0.329, 1.316, 3.069], [0.328, 10.23, 0.68], [0.53, 7.423, 1.78], [0.778, 4.577, 7.994], [5.714, 10.166, 0.853], [5.979, 7.593, 9.749], [10.311, 7.695, 6.896], [2.717, 9.51, 3.02], [6.706, 6.305, 6.613], [10.088, 1.548, 7.029], [10.238, 7.316, 9.677], [0.08, 4.802, 0.099], [9.191, 3.772, 3.033], [2.784, 6.537, 10.029], [1.749, 10.447, 5.443], [6.023, 2.718, 1.951], [0.331, 10.064, 8.363], [6.202, 4.605, 4.139]]}}, "run_times": ["r²SCAN response to a field in our DFT code, 4 runs (101 to 103 atoms): 24 to 29 s each on one H100."]}